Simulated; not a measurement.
{"formula": "Cs2RbScF6", "space_group": "Fm-3m", "property": "relaxed structure and formation energy", "method": {"name": "r²SCAN", "program": "dft", "known_error": "On oxides and halides in our tests, it missed measured formation enthalpies by 0.07 eV per atom and volumes by 1% on average. Its competing phases and elements may have used any of our builds. Put on one zero, their energies agreed within 0.13 meV per atom in nine of ten, but about one magnetic run in fifty ended in another state."}, "notes": ["A learned potential took the relaxation's first steps, and DFT finished it. No distortion of lower symmetry was looked for, except any that an order of spins or orbitals brings, so the crystal may be unstable against one.", "The hull is built from a list of measured and predicted phases of these elements, in the same method. Most of those were relaxed by a learned potential and then loosely by DFT, which in a few left the potential's cell as it was.", "In our tests the cohesive energies of 22 transition metals missed by 0.4 eV per atom on average, and a compound carries its elements' errors in proportion.", "The formation energy is relative to bcc Cs, bcc Rb, hcp Sc (ferromagnetic in r²SCAN, unlike the real metal; the moments lower that metal by about 40 meV per Sc atom) and F₂ molecules.", "Our list of phases has no other structure of this formula, so none was compared.", "The relaxed crystal is itself among the listed phases, one from the Materials Project.", "The gap of a halide in r²SCAN is typically 25 to 35% too narrow, by our tests."], "structure": {"cell": {"a": 9.372}, "sites": [["Cs", "8c", 0.25, 0.25, 0.25], ["Rb", "4a", 0, 0, 0], ["Sc", "4b", 0.5, 0.5, 0.5], ["F", "24e", 0.2847, 0, 0]], "relaxed_in": "r²SCAN", "before_relaxation": {"source": "a calculated one from the Materials Project", "space_group": "Fm-3m", "cell": {"a": 9.519}, "sites": [["Cs", "8c", 0.25, 0.25, 0.25], ["Rb", "4a", 0, 0, 0], ["Sc", "4b", 0.5, 0.5, 0.5], ["F", "24e", 0.2852, 0, 0]]}}, "values": {"formation_energy_eV_per_atom": -3.567, "energy_above_hull_meV_per_atom": 0, "cohesive_energy_eV_per_atom": 4.71, "band_gap_eV": 7.61, "gap_is_direct": true, "least_direct_gap_eV": 7.61, "density_g_per_cm3": 4.12, "volume_Å3_per_atom": 20.58, "magnetic_order": "none", "dimensions_of_bonding": 3, "is_polar": false, "nearest_neighbours_Å": {"Sc–F": 2.02, "Rb–F": 2.67, "Cs–F": 3.33}, "neighbours": {"Cs": "12 F at 3.33 Å [CsF₁₂ cuboctahedron]", "Rb": "6 F at 2.67 Å [RbF₆ octahedron]", "Sc": "6 F at 2.02 Å [ScF₆ octahedron]", "F": "1 Sc at 2.02 Å, 1 Rb at 2.67 Å and 4 Cs at 3.33 Å"}, "lowest_mixture_of_other_formulas": [{"formula": "Cs3ScF6", "space_group": "P4/mnc", "share_of_atoms": 0.667, "formation_energy_eV_per_atom": -3.546, "structure_is_from": "the Materials Project"}, {"formula": "Rb3ScF6", "space_group": "P2_1/c", "share_of_atoms": 0.333, "formation_energy_eV_per_atom": -3.546, "structure_is_by_analogy": true}], "energy_above_that_mixture_meV_per_atom": -21}, "notes_on_the_results": {"notes": ["No moments survive from a start with parallel spins.", "The band gap is direct, at Γ."]}, "run_times": {"relaxation_and_ground_state": ["The learned potential PET-MAD, first guess at the structure, which DFT may not use (10 atoms): 14 s on 4 vCPUs (AMD EPYC).", "r²SCAN single point, 2 runs (10 atoms): 6 s (4×4×4 k-mesh, spin-polarised) and 7 s (6×6×6 k-mesh) on 4 vCPUs (AMD EPYC).", "r²SCAN relaxation (10 atoms, 4×4×4 k-mesh, 5 steps): 9 s on 4 vCPUs (AMD EPYC).", "r²SCAN single point with band energies, 2 runs (10 atoms, 4×4×4 k-mesh): 5 s (bands at 2 k-points) and 9 s (bands at 32 k-points) on 4 vCPUs (AMD EPYC).", "Together these used 3.3 vCPU-minutes."]}}